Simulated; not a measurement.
{"formula": "CsP7", "space_group": "Pbcm", "property": "large polarons", "method": {"name": "r²SCAN+rVV10, by Fröhlich's model and Feynman's solution of it, from the band masses, the Born charges and the vibrations at Γ, with the response to a field in r²SCAN", "program": "dft", "known_error": "In our tests on six simple semiconductors and halides, the electrons' coupling lay within 20% of the value that follows from measurements in five (listed by Devreese, arXiv:cond-mat/0004497) and was half of it in CuCl (whose measured phonon we took from memory), and holes, edges of d or f bands and compounds of Pb, Bi or Po weren't tested."}, "notes": ["Masses are in electron masses, at the polar phonons' energy from each band edge, and α is the Fröhlich coupling. The model leaves out short-range forces, which can trap a carrier whatever its α.", "Here k is in the reciprocal vectors of the cell that is given.", "The remaining notes are on the crystal's structure and ground state.", "The gap in r²SCAN+rVV10 is typically 20 to 30% too narrow, by our tests."], "caution": "Some of these results are doubtful; see the notes after them.", "structure": {"cell": {"a": 9.086, "b": 9.469, "c": 9.708}, "sites": [["Cs", "4c", 0.2132, 0.25, 0], ["P", "4d", 0.0836, 0.686, 0.25], ["P", "4d", 0.2516, 0.5283, 0.25], ["P", "4d", 0.4419, 0.6624, 0.25], ["P", "8e", 0.1646, 0.6242, 0.6348], ["P", "8e", 0.3964, 0.6772, 0.5898]], "relaxed_in": "r²SCAN+rVV10", "starting_structure": "a calculated one from the Materials Project"}, "values": {"electron_frohlich_coupling": null, "electron_polaron_binding_meV": null, "electron_polaron_mass_m_e": null, "hole_frohlich_coupling": null, "hole_polaron_binding_meV": null, "hole_polaron_mass_m_e": null, "mean_longitudinal_polar_phonon_meV": null}, "ground_state": {"method": "r²SCAN+rVV10", "program": "dft", "energy_above_hull_meV_per_atom": 0, "magnetic_order": "none"}, "notes_on_the_results": {"notes": ["A polar vibration is so soft that the coupling depends on small errors in the forces. The lowest polar one lies at 28 cm⁻¹, and its kinetic energy is 79% P and 21% Cs. Adding (2.5 meV)² to the square of each vibration's energy changes the coupling by more than our limit of 8%.", "ε∞ is 5.73 and ε₀ is 7.62, and 1/ε∞ − 1/ε₀, as a mean over directions, is 0.0446. The longitudinal polar modes that screen most lie between 4 and 24 meV. One mean stands for them only roughly. Of all this, only ε∞ counts as a value.", "Electrons, at a point near k = (0, 0, 0.17): the conductivity mass is 1.8, and α uses ⟨√m⟩² = 1.9. Summed over the polar modes, α is 2.32, and with a mean phonon of 10 meV the length √(ħ/2mω) is 14.2 Å. The polaron is bound by 23.7 meV, and its mass is 3.0. With the band's anisotropy, the coupling is taken to add to the polaron's mass as α = 2.65 would in a round band. By direction and band, the masses run from about 1.1 to 3.9 or more, so one mass stands for them only roughly. None of these numbers for the electrons counts as a value, since they rest on that soft vibration.", "Holes, at Γ: the conductivity mass is 0.75, and α uses ⟨√m⟩² = 0.85. Summed over the polar modes, α is 1.64, and with a mean phonon of 10 meV the length √(ħ/2mω) is 21.5 Å. The polaron is bound by 16.3 meV, and its mass is 1.0. By direction and band, the masses run from about 0.41 to 2.1 or more, so one mass stands for them only roughly. None of these numbers for the holes counts as a value, since they rest on that soft vibration.", "With so narrow a calculated gap, ε∞ and a light band's mass can be far off, and the polarons' values with them."]}, "run_times": {"this_property": ["r²SCAN+rVV10 finite-difference Γ-point phonons with their ground state (32 atoms, 36 k-points): 5.0 min on 16 vCPUs (AMD EPYC).", "r²SCAN DFPT permittivity and Born charges with their ground state (32 atoms, 36 k-points, further k-points of its own for the field's response): 74 s on 16 vCPUs (AMD EPYC).", "r²SCAN+rVV10 single point with band energies, 3 runs (32 atoms, 3×3×3 k-mesh): from 8 s (bands at 1 k-point) to 30 s (bands at 106 k-points) on 16 vCPUs (AMD EPYC), summing to 64 s.", "Together these used 2.0 vCPU-hours."]}}